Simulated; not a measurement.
{"formula": "Zr2SnN", "space_group": "P6_3/mmc", "property": "plasma frequency and Fermi velocity", "method": {"name": "r²SCAN", "program": "The DFT code and BoltzTraP2 26.3.1", "known_error": "In our tests on 28 metals, its plasma frequencies missed the measured ones by 13% in the median and were mostly too high, most of all in the magnets Fe and FeSn, at 1.7 and 2.6 times the measured."}, "notes": ["BoltzTraP2 interpolated the bands from 735 irreducible k-points. The sums over the Fermi surface are at 300 K, without spin–orbit coupling. The plasma frequency is Drude's, unscreened. All electrons are taken to have one mean free path λ, which isn't calculated. Correlations that make electrons heavier are left out."], "structure": {"cell": {"a": 3.305, "c": 14.63}, "sites": [["Zr", "4f", "1/3", "2/3", 0.5857], ["Sn", "2c", "1/3", "2/3", 0.25], ["N", "2a", 0, 0, 0]], "relaxed_in": "r²SCAN", "starting_structure": "a calculated one, made by putting other elements into a structure from the Materials Project or the Crystallography Open Database and relaxing it with the learned potential PET-OMat"}, "values": {"plasma_frequency_eV": 5.33, "rms_fermi_velocity_1e5_m_per_s": 6.63, "resistivity_times_mean_free_path_1e-16_ohm_m2": 12.4, "lowest_plasma_frequency_eV": 3.14, "highest_plasma_frequency_eV": 6.14, "resistivity_times_mean_free_path_along_best_axis_1e-16_ohm_m2": 9.44, "resistivity_times_mean_free_path_along_worst_axis_1e-16_ohm_m2": 32.5}, "ground_state": {"method": "r²SCAN", "program": "dft", "energy_above_hull_meV_per_atom": 54, "magnetic_order": "none"}, "notes_on_the_results": {"notes": ["The plasma frequency is 6.14 eV in the ab plane and 3.14 along c, with a root mean square of 5.33. On their own k-mesh, these sums have 0.43 states per eV and atom at the Fermi level.", "The resistivity times λ is 9.44 × 10⁻¹⁶ Ω m² in the ab plane and 32.5 along c, with a harmonic mean of 12.4."]}, "run_times": {"this_property": ["r²SCAN single point with band energies, 2 runs (8 atoms, 432 k-points): 13 s (bands at 72 k-points) and 21 s (bands at 132 k-points) on 4 vCPUs.", "r²SCAN single point with band energies, 5 runs (8 atoms, 432 k-points): from 8 s to 12 s (both of those: bands at 320 k-points) on 16 vCPUs (AMD EPYC), summing to 55 s.", "BoltzTraP2, band interpolation and Boltzmann transport, 4 runs (8 atoms, 7 bands): from 10 s (132 irreducible k-points) to 12 s (320 irreducible k-points) on 4 vCPUs (AMD EPYC), summing to 44 s.", "Together these used 20 vCPU-minutes."]}}